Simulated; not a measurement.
{"formula": "CdMoTeO6", "space_group": "P-42_1m", "property": "relaxed structure and ground state", "method": {"name": "vdW-DF3-opt2", "program": "VASP 6.6.1", "in_general": "The crystal is relaxed with density functional theory in VASP, a plane-wave PAW code, using vdW-DF3-opt2, a nonlocal van der Waals functional, with spin. DFT starts from a learned potential's guess (PET-MAD or PET-OMat) where that lies near the starting structure, and from the starting structure too where the guess goes far. A few collinear magnetic orders are tried wherever a moment survives, and the relaxation keeps the starting symmetry unless such an order lowers it. All this is at 0 K, for perfectly ordered crystals, without zero-point energy, spin–orbit coupling or a Hubbard U. VASP gives the energies, forces and stresses, and our own optimiser moves the atoms and the cell, with the stress corrected for the finite cutoff."}, "structure": {"cell": {"a": 5.287, "c": 9.017}, "sites": [["Cd", "2a", 0, 0, 0], ["Mo", "2c", 0, 0.5, 0.3166], ["Te", "2c", 0, 0.5, 0.736], ["O", "4e", 0.1827, 0.6827, 0.4339], ["O", "4e", 0.283, 0.783, 0.7856], ["O", "4e", 0.3047, 0.8047, 0.1262]], "relaxed_in": "vdW-DF3-opt2", "starting_structure": "a measured one from the Crystallography Open Database", "before_relaxation": {"space_group": "P-42_1m", "cell": {"a": 5.286, "c": 9.066}, "sites": [["Cd", "2a", 0, 0, 0], ["Mo", "2c", 0, 0.5, 0.314], ["Te", "2c", 0, 0.5, 0.7424], ["O", "4e", 0.1803, 0.6803, 0.4299], ["O", "4e", 0.2821, 0.7821, 0.7872], ["O", "4e", 0.309, 0.809, 0.1231]]}}, "values": {"volume_Å3_per_atom": 14.0, "density_g_per_cm3": 5.69, "formation_energy_eV_per_atom": -1.646, "band_gap_eV": 2.98, "least_direct_gap_eV": 3.15, "magnetic_order": "none"}, "measured": ["Measured at an unlisted temperature: a = 5.286 Å and c = 9.066 Å (Zhao et al., Journal of Materials Chemistry C, 2013; COD 7233205). The relaxed volume is 0.5% smaller. In the measured cell, the relaxed fractional coordinates put every atom within 0.06 Å of its measured place."], "notes_on_the_results": {"notes": ["Relaxed CdMoTeO₆: space group P-42_1m, 18 atoms in the primitive cell, 14.00 Å³ per atom, 5.69 g/cm³", "Neighbours: Cd has 8 O (4 at 2.23 and 4 at 2.70 Å). Mo has 4 O (2 at 1.73 and 2 at 1.87 Å) [MoO₄ tetrahedron, angles 105 to 121°]. Te has 4 O (2 at 1.92 and 2 at 2.16 Å, the nearest two 99° apart). O1 has 1 Mo at 1.73 Å. O2 has 1 Mo at 1.87 Å, 1 Te at 2.16 Å (Mo–O–Te 138°) and 2 Cd at 2.70 Å. O3 has 1 Te at 1.92 Å and 2 Cd at 2.23 Å. The shortest Cd–Cd distance is 3.74 Å and Cd–Mo 3.89 Å.", "The strongest bonds, judged by their lengths, form layers, and the shortest contact between those is O–O at 2.99 Å.", "Formation energy: −1.646 eV per atom, from hcp Cd (space group P6_3/mmc), bcc Mo (space group Im-3m), trigonal Te (space group P3_121) and O₂ molecules.", "Magnetism: no moments survive from a start with parallel spins.", "Band gap (vdW-DF3-opt2): 2.98 eV, indirect, from Γ to a point near k = (0.45, 0, 0.48). The least direct gap is 3.15 eV, at a point near k = (0.41, 0.05, 0.5). Here k is in the reciprocal axes of the conventional cell."]}, "run_times": {"this_calculation": ["VASP, vdW-DF3-opt2 single point (18 atoms, 18 k-points, spin-polarised, light settings): 94 s on 32 vCPUs (AMD EPYC).", "The learned potential PET-OMat, finite-difference Hessian to precondition DFT's relaxation, 2 runs (18 atoms): 10 s each on 4 vCPUs (AMD EPYC).", "VASP, vdW-DF3-opt2 relaxation, 2 runs (18 atoms): 2.2 min (18 k-points, 4 steps) and 3.4 min (96 k-points, 3 steps) on 32 vCPUs.", "VASP, vdW-DF3-opt2 single point with band energies (18 atoms, 36 k-points, bands at 94 k-points): 2.4 min on 32 vCPUs (Intel Xeon).", "Together these used 5.1 vCPU-hours."]}}